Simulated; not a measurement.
{"material": "amorphous Si₅₆H₄₄ at 1.948 g/cm³", "family": "covalent amorphous films", "design": {"base": "Si", "second": "H", "second_percent": 44, "third": null, "third_percent": 0, "fourth": null, "fourth_percent": 0, "packing": 94}, "nominal_atomic_percent": {"H": 44.0, "Si": 56.0}, "method": "One cell of this glass, which learned potentials quenched from the melt and DFT then relaxed. One cell's values scatter about the glass's. Springs hindered gas molecules from forming while it was hot, and where there is Si they also hinder any O from bonding to C or H. The density is an input. So fast a quench leaves far more dangling bonds than a real film has, and the composition may really crystallise or unmix. VASP then calculated the cells in r²SCAN+rVV10 at one k-point, without spin. A learned potential proposes how the ions follow a strain or a field, and directions in which it slides are pinned. That can leave one cell's modulus a fifth too high. The moduli are Voigt's averages, an upper bound. Neighbours are counted within 0.4 Å of the sum of their covalent radii but not across four-membered rings, and their means are over the atoms other than hydrogen. The mean bond length averages each kind of bond's median, and leaves out bonds to hydrogen. The formation energy is from the elements' crystals and molecules, with no correction. The electrons' responses are plain r²SCAN's. The spectrum is of independent electrons on a finer mesh, with the empty bands raised by HSE06's shift. The index is at 633 nm, from ε∞ in a finite field, with that spectrum's dispersion.", "check_against_measurements": {"summary": "Against measurements on deposited films, at their measured densities, this method's mean error, and its root-mean-square error in a change, were: Young's modulus 15% high and 31% (9 cases, and 4 with no value); index 31% high and 76% (10 cases, and 7 with no value); dielectric constant κ 4% low and 23% (13 cases, and 1 with no value). Over amorphous materials of all sorts, they were 1% high and 2% for 50 bond lengths, and 1% high and 13% for 53 coordination numbers. The index did no better than predicting no change. No formation energy or thermal conductivity was compared.", "properties": {"Young's modulus": {"bar": "missed, with an error in a change of 31%, against a bar of 22% and 143% for predicting no change", "least_change_taken_as_resolved": "37%"}, "dielectric constant κ": {"bar": "missed, with an error in a change of 23%, against a bar of 15% and 40% for predicting no change", "least_change_taken_as_resolved": "27%"}, "mean bond length": {"bar": "missed, with an error in a change of 2.7% among films, against a bar of 2% and 22% for predicting no change", "least_change_taken_as_resolved": "4%"}, "mean coordination number": {"bar": "missed, with an error in a change of 13% (15% among films), against a bar of 10% and 69% for predicting no change", "least_change_taken_as_resolved": "17%"}}, "failed": {"refractive index": "an error in a change of 76%, against a bar of 3.5% and 18% for predicting no change"}}, "atoms_in_the_cell": {"H": 64, "Si": 82}, "density_g_per_cm3": 1.948, "youngs_modulus_gpa": 64.859, "mean_coordination": 3.963, "mean_bond_length_angstrom": 2.331, "formation_energy_ev_per_atom": 0.191, "pressure_gpa": 2.873, "bulk_modulus_gpa": 49.218, "shear_modulus_gpa": 25.328, "hse06_gap_between_levels_at_gamma_ev": 0.339, "failures": ["It gave no response to a field. Its gap in r²SCAN is under 0.25 eV, which is too narrow for a finite field."], "structure_from_the_learned_potential": {"cubic_cell_side_angstrom": 12.637, "positions_angstrom": {"H": [[1.077, 10.864, 8.168], [10.138, 5.045, 0.368], [0.31, 2.64, 11.31], [2.698, 6.049, 3.663], [9.273, 5.504, 8.248], [11.046, 7.254, 12.034], [11.951, 11.975, 8.759], [6.362, 9.454, 10.607], [8.331, 6.431, 3.306], [8.649, 11.842, 1.46], [11.478, 5.096, 8.937], [11.657, 2.492, 9.375], [0.55, 6.202, 4.822], [9.049, 7.594, 0.301], [3.768, 8.742, 10.511], [0.499, 8.695, 12.63], [2.715, 4.326, 10.936], [7.239, 4.588, 9.745], [2.384, 8.387, 3.287], [7.799, 9.766, 0.658], [1.322, 8.551, 5.29], [6.709, 3.829, 11.608], [3.902, 9.91, 3.587], [1.857, 6.994, 7.741], [7.049, 4.364, 7.389], [8.457, 3.801, 11.4], [1.827, 7.425, 10.268], [8.148, 7.934, 2.117], [2.008, 7.591, 1.38], [1.103, 1.537, 4.27], [4.515, 2.536, 10.421], [8.286, 4.914, 1.795], [2.056, 10.794, 6.116], [4.656, 4.422, 6.537], [6.336, 6.921, 2.007], [6.555, 8.272, 8.466], [10.993, 10.721, 10.843], [11.911, 4.874, 12.455], [11.294, 11.489, 12.48], [2.299, 4.908, 5.473], [4.366, 7.21, 8.794], [2.461, 2.458, 11.613], [12.337, 2.825, 0.424], [10.682, 0.444, 10.627], [4.879, 6.785, 6.323], [8.154, 5.86, 11.585], [6.013, 5.2, 0.715], [1.746, 9.845, 1.46], [3.461, 6.433, 11.792], [8.603, 12.215, 4.067], [3.475, 5.209, 7.968], [6.891, 2.312, 10.303], [3.226, 3.001, 8.833], [5.624, 7.217, 10.452], [1.522, 4.175, 7.645], [12.121, 9.749, 9.062], [4.933, 10.208, 0.549], [11.456, 6.863, 7.565], [0.864, 5.53, 9.153], [0.657, 3.245, 5.787], [3.176, 8.823, 12.582], [10.784, 3.357, 11.573], [6.34, 7.01, 4.417], [12.069, 2.582, 7.148]], "Si": [[4.733, 2.418, 1.095], [12.147, 9.834, 10.563], [8.228, 9.402, 2.038], [11.409, 7.661, 10.645], [8.417, 9.835, 5.407], [2.433, 12.239, 12.471], [5.523, 4.167, 12.403], [3.959, 12.565, 7.025], [11.103, 4.508, 3.423], [4.473, 5.737, 8.911], [3.516, 5.567, 2.521], [10.941, 7.568, 6.359], [0.587, 7.57, 0.962], [11.659, 11.434, 1.275], [5.615, 1.704, 9.874], [6.785, 10.075, 3.752], [8.074, 0.245, 0.556], [9.424, 1.034, 10.057], [10.58, 11.336, 8.022], [2.985, 9.558, 9.555], [7.85, 7.23, 8.229], [5.283, 3.189, 6.008], [7.554, 0.494, 4.604], [1.752, 3.653, 4.886], [11.102, 0.515, 4.519], [2.491, 8.328, 7.604], [1.349, 11.274, 1.607], [5.604, 1.512, 7.572], [9.293, 2.011, 1.601], [3.82, 12.535, 4.632], [8.237, 7.329, 11.744], [0.416, 2.152, 1.548], [6.71, 3.988, 4.328], [10.298, 2.752, 4.8], [10.193, 4.404, 8.706], [8.011, 12.061, 10.919], [4.431, 8.205, 6.217], [11.516, 9.864, 6.401], [0.722, 6.437, 10.305], [1.827, 11.458, 3.885], [10.395, 10.862, 4.648], [0.67, 4.001, 2.864], [3.625, 2.288, 4.631], [2.512, 2.005, 0.389], [7.724, 10.741, 7.403], [0.562, 5.586, 12.43], [5.88, 0.39, 1.338], [0.362, 2.163, 9.92], [11.777, 6.523, 4.454], [4.732, 3.639, 3.069], [7.51, 0.361, 6.915], [12.042, 8.193, 2.861], [2.079, 4.458, 1.081], [4.842, 8.835, 3.987], [5.844, 9.458, 7.587], [1.522, 11.004, 10.683], [3.901, 5.194, 11.089], [1.111, 10.009, 6.948], [1.853, 2.89, 8.297], [4.935, 7.354, 2.221], [6.702, 5.241, 8.537], [10.599, 2.807, 7.063], [9.62, 3.264, 10.67], [0.76, 12.628, 9.199], [8.648, 7.562, 6.095], [11.255, 0.834, 2.224], [9.261, 8.137, 9.829], [0.67, 0.404, 5.135], [7.562, 6.174, 4.542], [1.284, 9.148, 3.919], [6.154, 8.218, 11.407], [4.659, 11.75, 12.511], [5.694, 12.093, 10.458], [8.293, 2.437, 3.732], [4.571, 8.649, 0.371], [9.632, 4.339, 1.557], [10.486, 9.879, 2.529], [5.805, 12.177, 3.508], [4.563, 10.983, 8.705], [1.768, 0.788, 7.237], [8.968, 10.436, 9.435], [9.612, 0.828, 7.753]]}}, "structure_relaxed_by_dft": {"cubic_cell_side_angstrom": 12.637, "positions_angstrom": {"H": [[1.119, 10.876, 8.186], [10.134, 5.048, 0.37], [0.396, 2.844, 11.283], [2.707, 6.091, 3.66], [9.347, 5.398, 8.212], [11.0, 7.064, 11.862], [11.919, 12.024, 8.786], [6.326, 9.483, 10.528], [8.358, 6.417, 3.279], [8.679, 11.831, 1.44], [11.604, 5.025, 8.882], [11.669, 2.44, 9.406], [0.557, 6.204, 4.748], [9.245, 8.076, 0.189], [3.815, 8.717, 10.487], [0.469, 8.758, 12.623], [2.79, 4.342, 11.017], [7.335, 4.605, 9.799], [2.333, 8.373, 3.365], [7.687, 9.89, 0.717], [1.149, 8.577, 5.328], [6.793, 3.779, 11.679], [3.857, 9.896, 3.637], [1.806, 6.995, 7.693], [7.088, 4.272, 7.438], [8.528, 3.875, 11.369], [1.884, 7.346, 10.261], [8.036, 7.916, 2.028], [1.992, 7.608, 1.388], [1.043, 1.557, 4.275], [4.495, 2.556, 10.451], [8.253, 4.892, 1.797], [2.062, 10.818, 6.104], [4.602, 4.449, 6.524], [6.321, 6.882, 2.047], [6.557, 8.225, 8.472], [10.928, 10.587, 10.888], [11.875, 4.876, 12.464], [11.301, 11.453, 12.45], [2.281, 4.939, 5.433], [4.462, 7.213, 8.838], [2.551, 2.395, 11.568], [12.34, 2.774, 0.414], [10.652, 0.399, 10.601], [4.935, 6.761, 6.361], [8.347, 6.058, 11.837], [6.098, 5.174, 0.803], [1.764, 9.829, 1.513], [3.581, 6.456, 11.871], [8.564, 12.233, 4.03], [3.525, 5.198, 8.035], [6.888, 2.316, 10.272], [3.256, 3.017, 8.793], [5.739, 7.168, 10.573], [1.57, 4.178, 7.554], [12.094, 9.718, 9.022], [4.983, 10.213, 0.767], [11.455, 6.838, 7.527], [0.967, 5.416, 9.147], [0.594, 3.288, 5.765], [3.231, 8.878, 12.569], [10.819, 3.266, 11.602], [6.339, 7.035, 4.402], [12.093, 2.384, 7.124]], "Si": [[4.732, 2.409, 1.114], [12.107, 9.755, 10.532], [8.154, 9.391, 2.044], [11.423, 7.563, 10.516], [8.395, 9.848, 5.449], [2.334, 12.217, 12.449], [5.607, 4.159, 12.466], [3.874, 12.6, 7.007], [11.088, 4.49, 3.399], [4.538, 5.731, 8.967], [3.481, 5.576, 2.499], [10.949, 7.574, 6.333], [0.576, 7.607, 0.925], [11.624, 11.39, 1.257], [5.586, 1.719, 9.884], [6.75, 10.059, 3.796], [8.057, 0.216, 0.54], [9.406, 1.029, 10.033], [10.652, 11.382, 8.054], [2.98, 9.517, 9.554], [7.843, 7.203, 8.198], [5.229, 3.204, 6.014], [7.496, 0.486, 4.584], [1.716, 3.672, 4.882], [11.058, 0.494, 4.498], [2.48, 8.316, 7.582], [1.315, 11.254, 1.627], [5.546, 1.52, 7.573], [9.267, 2.0, 1.594], [3.787, 12.542, 4.62], [8.365, 7.542, 11.763], [0.408, 2.094, 1.551], [6.682, 4.008, 4.341], [10.271, 2.746, 4.799], [10.306, 4.342, 8.689], [7.974, 12.051, 10.882], [4.433, 8.169, 6.242], [11.52, 9.881, 6.418], [0.766, 6.367, 10.258], [1.77, 11.475, 3.9], [10.38, 10.843, 4.652], [0.655, 3.961, 2.84], [3.58, 2.302, 4.628], [2.509, 2.143, 0.399], [7.614, 10.728, 7.418], [0.518, 5.605, 12.419], [5.846, 0.354, 1.309], [0.423, 2.232, 9.94], [11.77, 6.519, 4.407], [4.701, 3.653, 3.074], [7.439, 0.345, 6.902], [12.015, 8.198, 2.825], [2.056, 4.487, 1.045], [4.807, 8.813, 4.012], [5.75, 9.464, 7.644], [1.483, 10.915, 10.693], [3.987, 5.206, 11.158], [1.122, 10.036, 6.955], [1.865, 2.918, 8.278], [4.926, 7.351, 2.218], [6.766, 5.195, 8.566], [10.641, 2.725, 7.055], [9.672, 3.258, 10.663], [0.95, 0.068, 9.316], [8.646, 7.556, 6.076], [11.225, 0.797, 2.2], [9.283, 8.142, 9.726], [0.614, 0.416, 5.144], [7.565, 6.194, 4.512], [1.219, 9.161, 3.946], [6.215, 8.295, 11.421], [4.55, 11.777, 12.475], [5.647, 12.093, 10.439], [8.252, 2.439, 3.739], [4.623, 8.732, 0.397], [9.606, 4.327, 1.543], [10.422, 9.859, 2.523], [5.757, 12.154, 3.482], [4.465, 11.041, 8.695], [1.714, 0.818, 7.244], [8.967, 10.447, 9.364], [9.571, 0.793, 7.716]]}}, "run_times": ["melt and quenches on learned NEPs in LAMMPS, and an anneal on PET-MAD-S 1.6, 6 runs (145 to 146 atoms): 4,801 to 4,874 s each on 4 vCPUs (Intel Xeon).", "r²SCAN+rVV10 relaxation in VASP, 6 runs (145 to 146 atoms): 405 to 1,165 s each on 16 vCPUs (AMD EPYC).", "r²SCAN response to a field in VASP, 2 runs (145 atoms): 696 to 1,227 s each on 16 vCPUs (AMD EPYC).", "r²SCAN+rVV10 force constants in VASP, 2 runs (145 atoms): 486 to 508 s each on 16 vCPUs (AMD EPYC, Intel Xeon).", "r²SCAN+rVV10 elastic constants in VASP, 6 runs (145 to 146 atoms): 498 to 914 s each on 16 vCPUs (AMD EPYC, Intel Xeon).", "HSE06 levels in VASP, 4 runs (145 to 146 atoms): 64 to 90 s each on 16 vCPUs (AMD EPYC, Intel Xeon).", "r²SCAN optical spectrum in VASP, 4 runs (145 to 146 atoms): 202 to 417 s each on 16 vCPUs (AMD EPYC, Intel Xeon).", "r²SCAN response to a field in VASP, with no result, 2 runs: 47 to 49 s each on 16 vCPUs (AMD EPYC)."]}